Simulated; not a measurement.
{"formula": "Sc2SbSe", "space_group": "Pmmn", "property": "electron–phonon coupling and superconductivity", "method": {"name": "Harmonic phonons and their coupling to the electrons by linear response in r²SCAN, without spin–orbit coupling, and then the isotropic Eliashberg equations, with an assumed μ* of 0.13, the conventional value (arXiv:cond-mat/9604124), which we take at the phonons' root mean square energy", "program": "dft", "known_error": "In our tests on 39 superconductors it gave 0.3 to 5.5 times the measured transition temperature, and typically 1.3 times, on 20 its λ was typically 1.5 times the value inferred from experiment, and a few metals that hardly superconduct, or don't, got transitions of up to 12 K."}, "notes": ["The mesh of phonons stands for a supercell 12 Å wide. The electrons' smearing of 0.4 eV, with which the phonons were calculated, can hide a weak charge-density wave. For the sums over the Fermi surface, the phonons and their coupling were interpolated onto a much denser mesh.", "A transition temperature of zero means that none was found down to 0.1 K."], "caution": "Some of these results are doubtful; see the notes after them.", "structure": {"origin_choice": 2, "cell": {"a": 4.016, "b": 6.66, "c": 6.992}, "sites": [["Sc", "4e", 0.25, 0.0021, 0.2383], ["Sb", "2a", 0.25, 0.25, 0.5827], ["Se", "2b", 0.25, 0.75, 0.9197]], "relaxed_in": "r²SCAN", "starting_structure": "a calculated one from the Open Quantum Materials Database"}, "values": {"electron_phonon_coupling_lambda": 0.21, "lambda_by_the_element_that_moves": {"Sc": 0.13, "Sb": 0.04, "Se": 0.04}, "three_lowest_branches_share_of_lambda_percent": 10, "most_strongly_coupled_share_of_the_zone_that_gives_half_of_lambda_percent": 41, "superconducting_temperature_K": 0.0, "superconducting_temperature_at_other_mu_star_K": {"0.10": 0, "0.16": 0}, "superconducting_temperature_anisotropic_K": 0.0, "sommerfeld_coefficient_with_phonon_enhancement_mJ_per_K2_per_mol_of_formula_units": 4.9, "states_of_both_spins_at_fermi_level_per_eV_per_atom": 0.43, "plasma_energy_eV": 3.3, "root_mean_square_fermi_speed_1e6_m_per_s": 0.47, "coupling_weighted_logarithmic_mean_phonon_energy_meV": 20, "coupling_weighted_root_mean_square_phonon_energy_meV": 22, "lambda_times_mean_square_phonon_energy_meV2": 100, "phonon_energy_below_which_half_of_lambda_lies_meV": 24, "highest_phonon_energy_meV": 34}, "ground_state": {"method": "r²SCAN", "program": "dft", "energy_above_hull_meV_per_atom": 33, "magnetic_order": "none"}, "notes_on_the_results": {"notes": ["With an eighth of the points on the mesh for the Fermi surface, λ comes out within 1%. The full mesh's density of states is within 3% of the converged one. The phonons' own mesh wasn't refined. At q = (0, 0, 0.5), q = (0, 0.5, 0.5), q = (0.5, 0, 0), q = (0.5, 0, 0.5), q = (0.5, 0.5, 0) and q = (0.5, 0.5, 0.5) in the reciprocal axes of the cell that is given, where a distortion would double the primitive cell, the phonons are merely interpolated, so an instability there could be missed.", "The remaining notes are on the crystal's structure and ground state.", "The crystal lies 33 meV per atom above another structure of this formula, one built by analogy with a form of Sc₂SbS, in space group Pnma."]}, "run_times": {"this_property": ["r²SCAN single point, 2 runs (8 atoms): 5 s (54 k-points) and 11 s (450 k-points) on 4 vCPUs (Intel Xeon).", "r²SCAN relaxation (8 atoms, 224 k-points, 3 steps): 22 s on 4 vCPUs (Intel Xeon Platinum 8488C).", "r²SCAN DFPT electron–phonon coupling with its ground state, Boltzmann resistivity and Eliashberg equations (8 atoms, 324 k-points, 12-point q-mesh, 6,144-point fine k- and q-mesh): 21 min on 60 vCPUs (Intel Xeon).", "Together these used 21 vCPU-hours."]}}